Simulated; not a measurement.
{"formula": "Cs2Be2O3", "space_group": "P2_1/c", "property": "spin–orbit splittings at the band edges", "method": {"name": "r²SCAN with spin–orbit coupling", "program": "dft", "known_error": "In our tests on 11 semiconductors with no atom heavier than tellurium, r²SCAN's split-off energies were typically 5% under the measured ones (in Carrier and Wei, arXiv:cond-mat/0403409), while its gaps are usually too narrow, and its spin splittings have had only one test against measurement (Sakano et al., arXiv:1205.3005)."}, "notes": ["The bands, and so the gap, were made self-consistent with spin–orbit coupling, with no atom moved.", "The crystal has an inversion, which with time reversal keeps every level twofold, so no band's spins are split.", "Coordinates of k are in the reciprocal axes of the conventional cell.", "The remaining notes are on the crystal's structure and ground state.", "The gap in r²SCAN is typically 20 to 30% too narrow, by our tests."], "caution": "The crystal's structure or ground state is in some doubt; see the notes after the results.", "structure": {"cell": {"a": 4.967, "b": 9.46, "c": 6.77, "beta": 115.24}, "sites": [["Cs", "4e", 0.2299, 0.1542, 0.4326], ["Be", "4e", 0.3014, 0.5041, 0.5016], ["O", "2a", 0, 0, 0], ["O", "4e", 0.3943, 0.5477, 0.3151]], "relaxed_in": "r²SCAN", "starting_structure": "a calculated one, made by putting other elements into a structure from the Materials Project or the Crystallography Open Database and relaxing it with the learned potential PET-OMat"}, "values": {"r²SCAN_gap_without_the_coupling_eV": 3.8, "r²SCAN_gap_with_the_coupling_eV": 3.8, "valence_top_at": "near k = (0.46, 0.04, −0.25)", "conduction_bottom_at": "Γ", "valence_spin_splitting_meV": 0, "valence_spin_splitting_coefficient_α_eV_Å": 0, "conduction_spin_splitting_meV": 0, "conduction_spin_splitting_coefficient_α_eV_Å": 0}, "ground_state": {"method": "r²SCAN", "program": "dft", "energy_above_hull_meV_per_atom": 25, "magnetic_order": "none"}, "notes_on_the_results": {"notes": ["Without the coupling, neither edge is a threefold level that lies clear of the other bands, so no split-off energy is given.", "The remaining notes are on the crystal's structure and ground state.", "The crystal lies 25 meV per atom above another structure of this formula, one built by analogy with a form of Rb₂Fe₂O₃, in space group Pnma."]}, "run_times": {"this_property": ["r²SCAN+SOC single point with band energies (14 atoms, 40 k-points, with a search for the band edges over many further k-points): 7 s on 16 vCPUs (AMD EPYC)."]}}